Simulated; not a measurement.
{"formula": "Hf(SeO4)2", "space_group": "P-3m1", "property": "dielectric response", "method": {"name": "r²SCAN perturbation theory for the field, and r²SCAN+rVV10 finite displacements for the vibrations, at 0 K", "program": "dft"}, "notes": ["The indices and the reflectance, at normal incidence, hold well below the gap and above the vibrations, and the polarisability is by Clausius and Mossotti's relation. A single permittivity is a mean over directions, and the single index and the reflectance follow from the mean electronic permittivity. The principal indices are listed lowest first, and the birefringence is their spread.", "Tensors have x along a and y in the plane of a and b, and a Born tensor is that of the atom at its site's listed position, with a row for each direction of the field. An element's sites are numbered in the structure's order.", "The listed frequencies are harmonic, at Γ and transverse, with each degenerate set given once, and a negative one is imaginary. Stability away from Γ wasn't calculated.", "The values leave out spin–orbit coupling.", "The remaining notes are on the crystal's structure and ground state.", "The gap in r²SCAN+rVV10 is typically 20 to 30% too narrow, by our tests."], "structure": {"cell": {"a": 5.508, "c": 6.041}, "sites": [["Hf", "1a", 0, 0, 0], ["Se", "2d", "1/3", "2/3", 0.3022], ["O", "2d", "1/3", "2/3", 0.5655], ["O", "6i", 0.1741, 0.8259, 0.1965]], "relaxed_in": "r²SCAN+rVV10", "starting_structure": "a calculated one from the Alexandria database"}, "values": {"static_permittivity": null, "electronic_permittivity": 3.16, "ionic_permittivity": null, "refractive_index": 1.78, "principal_refractive_indices": [1.726, 1.801, 1.801], "birefringence": 0.075, "reflectance_below_the_gap": 0.078, "electronic_polarisability_Å3_per_formula_unit": 15.8, "static_permittivity_tensor": null, "electronic_permittivity_tensor": [[3.24, 0, 0], [0, 3.24, 0], [0, 0, 2.98]], "born_charges_e": [{"site": "Hf", "mean": 6.26, "tensor": [[6.73, 0, 0], [0, 6.73, 0], [0, 0, 5.34]]}, {"site": "Se", "mean": 4.35, "tensor": [[4.63, 0, 0], [0, 4.63, 0], [0, 0, 3.79]]}, {"site": "O1", "mean": -1.15, "tensor": [[-0.99, 0, 0], [0, -0.99, 0], [0, 0, -1.49]]}, {"site": "O2", "mean": -2.11, "tensor": [[-2.98, 1.12, -1.34], [1.12, -1.69, 0.77], [-0.95, 0.55, -1.66]]}], "infrared_active_frequencies_cm-1": [147, 178, 233, 301, 340, 402, 827, 940, 995], "permittivity_that_each_adds": null, "other_optical_frequencies_cm-1": [-50, 36, 150, 191, 207, 335, 399, 404, 842, 980, 1039], "highest_polar_longitudinal_frequency_cm-1": 1054}, "ground_state": {"method": "r²SCAN+rVV10", "program": "dft", "energy_above_hull_meV_per_atom": 31, "magnetic_order": "none"}, "notes_on_the_results": {"notes": ["The static permittivity is too unsure to count as a result. A vibration at Γ is imaginary, at 50i cm⁻¹, so in r²SCAN+rVV10 the crystal would distort, unless zero-point motion or heat holds it. The ions' response holds only at a minimum. Moving the atoms along the vibration at 50i cm⁻¹ would lower the space group to C2/m, or further, depending on how its components are combined. As calculated, the static permittivity would be 11.8 in the plane of a and b and 6.03 along c, with a mean of 9.90.", "The lowest optical vibration's kinetic energy is 91% O, and the highest one's 86% O and 14% Se.", "By site, the lowest vibration's kinetic energy is 82% O2.", "The structure's symmetry forbids piezoelectricity."], "on_the_method": {"known_error": "In our tests against measurements, in r²SCAN, electronic permittivities under 5, in transition metals' compounds, were typically 10% off (4 crystals)."}}, "run_times": {"this_property": ["r²SCAN+rVV10 finite-difference Γ-point phonons with their ground state (11 atoms, 4×4×4 k-mesh): 31 s on 16 vCPUs (Intel Xeon).", "r²SCAN DFPT permittivity and Born charges with their ground state (11 atoms, 4×4×4 k-mesh, further k-points of its own for the field's response): 13 s on 16 vCPUs (Intel Xeon).", "Together these used 12 vCPU-minutes."]}}